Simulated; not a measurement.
{"material": "amorphous Ta₆₀La₂₃Al₁₇ oxide", "family": "optical oxide films and glasses", "design": {"base": "Ta", "second": "Al", "second_percent": 17, "third": "La", "third_percent": 23, "fourth": null, "fourth_percent": 0}, "nominal_atomic_percent": {"Al": 5.48, "La": 7.42, "O": 67.74, "Ta": 19.35}, "method": "One cell of this glass, which learned potentials quenched from the melt and DFT then relaxed. One cell's values scatter about the glass's. Springs kept the hot anions from pairing. So fast a quench leaves more disorder than a real glass has, and the composition may really crystallise or unmix. VASP then calculated the cells in r²SCAN+rVV10 at one k-point, without spin. A cell counts as relaxed if no force is over 0.15 eV/Å. A learned potential proposes how the ions follow a strain or a field, and directions in which it slides are pinned. That can leave one cell's modulus a fifth too high. The moduli are Voigt's averages, an upper bound. Neighbours are counted within 1.32 times the cation's usual distance to its three nearest anions, and their means are over the cations. The mean bond length averages each kind of bond's median. The formation energy is from the elements' crystals and molecules, whose runs had their own cutoff and k-meshes, with no correction. The electrons' responses are plain r²SCAN's. The spectrum is of independent electrons on a finer mesh, with the empty bands raised by HSE06's shift. Tauc's line is fitted where α is 30,000 to 200,000 per cm, and no gap is given where it ends well below the cells' lowest transitions. The index is at 633 nm, from ε∞ in a finite field, with that spectrum's dispersion.", "check_against_measurements": {"summary": "Against measurements on dense films and bulk glasses of oxides and oxynitrides, this method's mean error, and its root-mean-square error in a change, were: density 1% low and 5% (45 cases); Young's modulus 18% low and 21% (29 cases); index 1% high and 3% (34 cases); dielectric constant κ 3% low and 37% (76 cases); Tauc gap 13% low and 23% (31 cases, and 1 with no value). Over amorphous materials of all sorts, they were 1% high and 2% for 50 bond lengths, and 1% high and 13% for 53 coordination numbers. No formation energy or thermal conductivity was compared.", "properties": {"density": {"bar": "met", "least_change_taken_as_resolved": "12%"}, "Young's modulus": {"bar": "missed, with an error in a change of 21% (23% among films), against a bar of 11% and 64% for predicting no change", "least_change_taken_as_resolved": "26%"}, "refractive index": {"bar": "missed, with an error in a change of 4.1% among films, against a bar of 3.5% and 19% for predicting no change", "least_change_taken_as_resolved": "7%"}, "dielectric constant κ": {"bar": "missed, with an error in a change of 37% (45% among films), against a bar of 15% and 90% for predicting no change", "least_change_taken_as_resolved": "57%"}, "Tauc gap": {"bar": "missed, with an error in a change of 23%, against a bar of 9% and 39% for predicting no change", "least_change_taken_as_resolved": "26%"}, "mean bond length": {"bar": "missed, with an error in a change of 2.7% among films, against a bar of 2% and 22% for predicting no change", "least_change_taken_as_resolved": "4%"}, "mean coordination number": {"bar": "missed, with an error in a change of 13% (15% among films), against a bar of 10% and 69% for predicting no change", "least_change_taken_as_resolved": "17%"}}}, "atoms_in_the_cell": {"Al": 5, "La": 8, "O": 67, "Ta": 19}, "density_g_per_cm3": 6.986, "youngs_modulus_gpa": 103.951, "mean_coordination": 6.281, "mean_bond_length_angstrom": 2.153, "formation_energy_ev_per_atom": -3.284, "bulk_modulus_gpa": 89.844, "shear_modulus_gpa": 39.762, "failures": [], "structure_from_the_learned_potential": {"cubic_cell_side_angstrom": 11.149, "positions_angstrom": {"Al": [[2.236, 5.312, 7.309], [4.911, 6.393, 8.207], [8.896, 2.291, 4.915], [7.394, 2.363, 7.66], [7.981, 0.195, 10.231]], "La": [[10.325, 6.576, 0.777], [7.0, 1.494, 1.963], [4.013, 7.451, 2.895], [0.671, 2.352, 1.668], [1.458, 0.304, 6.051], [2.448, 8.366, 9.601], [5.417, 4.191, 5.475], [7.783, 7.787, 5.218]], "O": [[4.816, 0.977, 1.269], [4.104, 10.051, 10.21], [5.531, 5.897, 1.814], [4.587, 4.437, 0.108], [5.143, 0.129, 3.722], [5.352, 9.145, 1.756], [7.453, 4.076, 6.818], [2.743, 5.565, 1.473], [10.232, 3.967, 0.722], [7.125, 10.596, 6.15], [5.817, 2.021, 6.926], [7.419, 0.704, 8.619], [10.87, 0.007, 1.764], [0.807, 9.788, 10.979], [4.167, 10.714, 6.244], [1.742, 10.376, 8.364], [6.102, 5.576, 9.392], [11.036, 8.603, 8.974], [7.343, 8.052, 3.014], [3.979, 5.395, 7.039], [7.002, 10.528, 0.255], [9.242, 8.601, 0.969], [1.422, 6.457, 4.202], [10.468, 6.848, 5.512], [0.6, 8.07, 2.296], [10.015, 0.904, 4.501], [7.711, 3.391, 9.042], [2.677, 8.578, 4.834], [4.186, 8.045, 7.717], [8.108, 5.656, 1.605], [2.97, 2.869, 2.089], [2.101, 1.198, 3.993], [9.679, 3.959, 5.024], [7.179, 3.653, 0.503], [1.44, 2.002, 7.633], [1.769, 3.375, 10.924], [2.648, 11.146, 1.836], [4.066, 5.24, 3.796], [10.596, 0.052, 7.444], [8.678, 1.587, 11.07], [7.315, 5.45, 4.381], [8.477, 5.432, 10.216], [10.316, 3.426, 9.164], [0.466, 1.172, 10.141], [9.318, 6.341, 7.817], [3.711, 6.377, 9.626], [8.71, 1.634, 6.655], [9.766, 8.886, 4.143], [10.17, 5.827, 3.151], [0.793, 10.031, 3.717], [2.881, 8.798, 1.138], [1.283, 6.795, 7.622], [8.689, 2.926, 3.006], [1.291, 4.458, 6.135], [0.787, 3.727, 3.426], [9.067, 9.004, 7.018], [5.372, 8.18, 4.996], [6.538, 6.52, 7.24], [5.387, 3.027, 2.87], [1.269, 6.413, 10.674], [6.839, 7.438, 0.145], [7.157, 1.758, 4.603], [0.521, 8.967, 6.178], [8.181, 10.643, 2.663], [9.246, 10.46, 9.374], [4.286, 2.114, 4.972], [2.06, 4.42, 8.815]], "Ta": [[10.725, 7.65, 7.377], [5.776, 0.76, 5.483], [0.509, 8.107, 4.43], [2.671, 5.148, 10.714], [4.241, 4.361, 2.114], [0.242, 4.907, 4.67], [4.273, 10.357, 0.825], [3.747, 1.454, 3.199], [4.069, 8.872, 6.041], [7.433, 8.819, 1.337], [8.68, 10.871, 7.402], [8.891, 3.454, 10.655], [8.587, 4.814, 3.204], [1.234, 9.756, 1.678], [7.741, 5.334, 8.224], [6.541, 5.509, 0.203], [0.139, 10.627, 9.255], [9.897, 10.611, 3.334], [0.921, 2.834, 9.167]]}}, "structure_relaxed_by_dft": {"cubic_cell_side_angstrom": 11.102, "positions_angstrom": {"Al": [[2.241, 5.318, 7.28], [4.916, 6.381, 8.17], [8.853, 2.285, 4.906], [7.33, 2.341, 7.64], [7.879, 0.166, 10.197]], "La": [[10.304, 6.577, 0.756], [6.958, 1.504, 1.997], [3.87, 7.404, 2.887], [0.664, 2.339, 1.666], [1.432, 0.311, 6.008], [2.467, 8.362, 9.569], [5.384, 4.142, 5.442], [7.735, 7.737, 5.243]], "O": [[4.794, 1.029, 1.242], [4.137, 10.037, 10.116], [5.494, 5.908, 1.822], [4.576, 4.437, 0.109], [5.162, 0.144, 3.666], [5.346, 9.058, 1.817], [7.415, 4.031, 6.791], [2.718, 5.531, 1.477], [10.181, 3.952, 0.743], [7.088, 10.517, 6.11], [5.76, 1.996, 6.905], [7.336, 0.685, 8.589], [10.864, 0.028, 1.744], [0.805, 9.761, 10.93], [4.165, 10.65, 6.191], [1.727, 10.335, 8.317], [6.086, 5.555, 9.35], [10.989, 8.565, 8.965], [7.389, 7.974, 3.018], [3.98, 5.391, 6.997], [6.818, 10.483, 0.248], [9.205, 8.599, 0.926], [1.45, 6.422, 4.194], [10.441, 6.806, 5.491], [0.708, 8.015, 2.28], [9.959, 0.891, 4.482], [7.647, 3.356, 9.029], [2.626, 8.558, 4.806], [4.213, 8.026, 7.713], [8.078, 5.658, 1.581], [2.956, 2.863, 2.066], [2.045, 1.196, 3.929], [9.635, 3.943, 5.02], [7.138, 3.641, 0.541], [1.416, 1.994, 7.588], [1.768, 3.351, 10.873], [2.735, 11.062, 1.85], [4.042, 5.227, 3.801], [10.526, 0.049, 7.42], [8.605, 1.542, 11.038], [7.277, 5.399, 4.356], [8.438, 5.393, 10.175], [10.247, 3.431, 9.132], [0.445, 1.178, 10.107], [9.307, 6.289, 7.779], [3.712, 6.351, 9.579], [8.651, 1.613, 6.641], [9.735, 8.836, 4.104], [10.141, 5.829, 3.137], [0.782, 10.002, 3.676], [2.93, 8.78, 1.046], [1.322, 6.806, 7.589], [8.685, 2.899, 2.989], [1.291, 4.438, 6.132], [0.779, 3.711, 3.419], [9.037, 8.941, 6.999], [5.323, 8.126, 4.949], [6.54, 6.508, 7.208], [5.341, 3.021, 2.911], [1.264, 6.404, 10.632], [6.804, 7.436, 0.128], [7.12, 1.774, 4.588], [0.502, 8.95, 6.151], [8.144, 10.568, 2.597], [9.167, 10.397, 9.354], [4.231, 2.055, 4.959], [2.059, 4.417, 8.779]], "Ta": [[10.686, 7.631, 7.353], [5.738, 0.739, 5.459], [0.516, 8.074, 4.399], [2.663, 5.129, 10.648], [4.225, 4.359, 2.112], [0.245, 4.895, 4.671], [4.389, 10.316, 0.777], [3.72, 1.439, 3.154], [4.034, 8.809, 6.022], [7.399, 8.792, 1.381], [8.618, 10.816, 7.384], [8.832, 3.419, 10.634], [8.565, 4.795, 3.174], [1.291, 9.735, 1.656], [7.726, 5.293, 8.195], [6.508, 5.52, 0.212], [0.12, 10.584, 9.222], [9.869, 10.562, 3.296], [0.902, 2.833, 9.125]]}}, "run_times": ["melt and quench on the learned potential PET-MAD-S 1.6 (with VASP's single points, to correct its pressure), 6 runs (99 to 100 atoms): 6,842 to 8,687 s each on 4 vCPUs (AMD EPYC).", "r²SCAN+rVV10 relaxation in VASP, 6 runs (99 to 100 atoms): 791 to 4,302 s each on 16 vCPUs (AMD EPYC, Intel Xeon).", "r²SCAN response to a field in VASP, 4 runs (99 to 100 atoms): 2,914 to 3,798 s each on 16 vCPUs (AMD EPYC).", "r²SCAN+rVV10 force constants in VASP, 4 runs (99 to 100 atoms): 870 to 976 s each on 16 vCPUs (AMD EPYC).", "r²SCAN+rVV10 elastic constants in VASP, 6 runs (99 to 100 atoms): 927 to 4,276 s each on 16 vCPUs (AMD EPYC, Intel Xeon).", "HSE06 levels in VASP, 4 runs (99 to 100 atoms): 320 to 393 s each on 16 vCPUs (AMD EPYC).", "r²SCAN optical spectrum in VASP, 4 runs (99 to 100 atoms): 644 to 1,413 s each on 16 vCPUs (AMD EPYC, Intel Xeon)."]}